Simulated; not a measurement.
{"formula": "Tl2HgTeSe", "space_group": "P2_1/m", "property": "orbital make-up of the electronic states", "method": {"name": "r²SCAN+rVV10, with Löwdin's projections of the states", "program": "our DFT code", "known_error": "In our tests on 61 crystals, our DFT code and VASP agreed within 0.05 eV on a centre and 1 point on a share nine times in ten, but another choice of orbitals often changes a share by 10 to 60% of itself, and typically moves a centre by 0.1 eV, or by 0.3 for an early metal's d and 0.7 for a metal's p."}, "notes": ["Our DFT code projects the states on free atoms' orbitals, made orthogonal by Löwdin's method, and our own script averages over energy, so counts and shares are approximate.", "A shell's centre is the mean energy of the middle 80% of its filled states, over all its element's atoms, and its marks are the means around their 10% and 90% points. Its count includes its share of the bonds, so a formally empty shell has one too.", "Energies are from the valence-band top, and states are counted down to −17 eV. A shell may have gaps between its marks, so its centre is a mean and needn't be a level. Weight in a distant band can pull a mark far out, and the centre too.", "The shares of the highest filled and the lowest empty state are means over any states that are degenerate with them. Those within 0.3 eV can differ, since a flatter band nearby can outweigh that state.", "These states are calculated without spin–orbit coupling, which would split Hg 5d, Se 4p, Te 5p and Tl 6p.", "The remaining notes are on the crystal's structure and ground state.", "Without spin–orbit coupling, a narrow gap in r²SCAN+rVV10 of a compound of Sb, Te, Hg or Tl can be too wide as well as too narrow."], "caution": "Some of these results are doubtful; see the notes after them.", "structure": {"cell": {"a": 7.618, "b": 4.62, "c": 8.88, "beta": 96.4}, "sites": [["Tl", "2e", 0.0853, 0.25, 0.3865], ["Tl", "2e", 0.2781, 0.25, 0.9814], ["Hg", "2e", 0.5744, 0.25, 0.6664], ["Te", "2e", 0.6398, 0.25, 0.3301], ["Se", "2e", 0.8826, 0.25, 0.8356]], "relaxed_in": "r²SCAN+rVV10", "starting_structure": "a calculated one from the Alexandria database"}, "values": {"filled_shells": {"Tl 6s": {"electrons_per_atom": 1.8, "centre_eV": -4.78, "lower_mark_eV": -6.7, "upper_mark_eV": -1.1}, "Tl 6p": {"electrons_per_atom": 1.1, "centre_eV": null, "lower_mark_eV": null, "upper_mark_eV": -0.9}, "Hg 5d": {"electrons_per_atom": 9.9, "centre_eV": -6.99, "lower_mark_eV": -7.3, "upper_mark_eV": -6.2}, "Te 5s": {"electrons_per_atom": 1.8, "centre_eV": -10.89, "lower_mark_eV": -11.6, "upper_mark_eV": -6.7}, "Te 5p": {"electrons_per_atom": 4.6, "centre_eV": -2.08, "lower_mark_eV": -5.8, "upper_mark_eV": -0.6}, "Se 4p": {"electrons_per_atom": 4.6, "centre_eV": -2.08, "lower_mark_eV": -5.7, "upper_mark_eV": -0.6}}, "shares_within_0.3_eV_of_the_valence_band_top_percent": {"Se 4p": 38, "Te 5p": 33, "Tl 6s": 18, "Tl 6p": 7, "Hg 5d": 2, "the rest": 3}, "shares_within_0.3_eV_of_the_conduction_band_bottom_percent": {"Te 5p": 21, "Tl 6p": 19, "Se 4p": 6, "Te 5s": 4, "Tl 6s": 2, "Hg 5d": 1, "the rest": 48}, "shares_of_the_highest_filled_state_percent": {"Se 4p": 47, "Tl 6s": 27, "Te 5p": 18, "Tl 6p": 5, "Hg 5d": 1, "the rest": 2}, "shares_of_the_lowest_empty_state_percent": {"Tl 6p": 20, "Te 5p": 20, "Te 5s": 5, "Se 4p": 1, "the rest": 54}}, "ground_state": {"method": "r²SCAN+rVV10", "program": "our DFT code", "energy_above_hull_meV_per_atom": 5, "magnetic_order": "none"}, "notes_on_the_results": {"notes": ["Part of Tl 6p lies far down, among the s bands, which pull its lower mark down to −11.9 eV, and can pull its centre too, which comes out at −3.84 eV, so neither is given as a value.", "The rest of the states lies in shells that aren't named, such as most elements' outer s, or in no orbital, as between the atoms. At the conduction-band bottom it is so large that the named shells are a poor description. Most metals' empty p shells aren't projected on, so their neighbours' counts and shares take in part of that weight."]}, "run_times": {"this_property": ["Our DFT code, r²SCAN+rVV10 single point with density of states (10 atoms, 112 k-points, 672-point k-mesh for the density of states): 69 s on 16 vCPUs (Intel Xeon)."]}}